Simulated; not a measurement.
{"formula": "Y3AsO6", "space_group": "Cmc2_1", "property": "electronic permittivity and Born charges", "method": {"name": "HSE06 perturbation theory, with the ions held, on the structure from r²SCAN", "program": "dft", "known_error": "In our tests of HSE06 on 19 crystals without moments, the electronic permittivity was typically 2% from the measured one, and at worst 35% too low."}, "notes": ["The indices and the reflectance, at normal incidence, hold well below the gap and above the vibrations, and the polarisability is by Clausius and Mossotti's relation. A single permittivity is a mean over directions, and the single index and the reflectance follow from the mean electronic permittivity. The principal indices are listed lowest first, and the birefringence is their spread.", "Tensors have x along a and y in the plane of a and b, and a Born tensor is that of the atom at its site's listed position, with a row for each direction of the field. An element's sites are numbered in the structure's order.", "The remaining notes are on the crystal's structure and ground state.", "The gap in r²SCAN is typically 20 to 30% too narrow, by our tests."], "caution": "Some of these results are doubtful; see the notes after them.", "values": {"electronic_permittivity": 3.78, "refractive_index": 1.94, "principal_refractive_indices": [1.928, 1.944, 1.957], "birefringence": 0.03, "reflectance_below_the_gap": 0.103, "electronic_polarisability_Å3_per_formula_unit": 16.3, "electronic_permittivity_tensor": [[3.78, 0, 0], [0, 3.83, 0], [0, 0, 3.72]], "born_charges_e": [{"site": "Y1", "mean": 3.65, "tensor": [[3.21, 0, 0], [0, 4.11, 0.03], [0, 0.02, 3.62]]}, {"site": "Y2", "mean": 3.79, "tensor": [[4.14, 0.45, 0.36], [0.4, 3.66, -0.14], [0.26, -0.01, 3.58]]}, {"site": "As", "mean": 2.58, "tensor": [[2.44, 0, 0], [0, 2.65, -0.02], [0, 0.2, 2.63]]}, {"site": "O1", "mean": -2.54, "tensor": [[-2.46, 0, 0], [0, -2.99, -0.2], [0, -0.18, -2.17]]}, {"site": "O2", "mean": -2.2, "tensor": [[-1.67, 0, 0], [0, -2.58, -0.63], [0, -0.39, -2.36]]}, {"site": "O3", "mean": -2.11, "tensor": [[-2.4, 0.86, -0.41], [0.87, -2.09, 0.17], [-0.04, -0.05, -1.83]]}, {"site": "O4", "mean": -2.42, "tensor": [[-2.5, -0.09, -0.13], [-0.08, -2.16, -0.11], [-0.03, -0.08, -2.61]]}]}, "structure": {"cell": {"a": 8.775, "b": 11.015, "c": 5.864}, "sites": [["Y", "4a", 0, 0.0973, 0], ["Y", "8b", 0.1952, 0.3924, 0.0406], ["As", "4a", 0, 0.3243, 0.5922], ["O", "4a", 0, 0.279, 0.1281], ["O", "4a", 0, 0.4611, 0.7704], ["O", "8b", 0.1536, 0.2447, 0.7266], ["O", "8b", 0.1637, 0.0133, 0.2692]], "relaxed_in": "r²SCAN", "starting_structure": "a calculated one from the Alexandria database"}, "ground_state": {"method": "r²SCAN", "program": "dft", "energy_above_hull_meV_per_atom": 72, "magnetic_order": "none"}, "notes_on_the_results": {"notes": ["Those differ slightly, which adds to the error of any difference between the runs, and can by itself fail a check.", "The field's k-mesh was a little too coarse. So HSE06's response is corrected by two thirds of the change that r²SCAN shows from that mesh to a converged one, since HSE06's electronic permittivity changed by about that share in our tests. Uncorrected, the mean electronic permittivity is 3.72.", "The structure's stability wasn't tested in HSE06. In r²SCAN a vibration at Γ is imaginary, at 78i cm⁻¹."]}, "run_times": {"this_property": ["HSE06 single point (20 atoms, 8 k-points): 25 s on 16 vCPUs (Intel Xeon).", "HSE06 DFPT permittivity and Born charges with their ground state (20 atoms, 8 k-points): 14 min on 16 vCPUs (Intel Xeon).", "r²SCAN DFPT permittivity and Born charges with their ground state (20 atoms, 8 k-points): 3.4 min on 4 vCPUs (Intel Xeon).", "r²SCAN DFPT permittivity and Born charges with their ground state (20 atoms, 36 k-points, further k-points of its own for the field's response): 11 s on 16 vCPUs (Intel Xeon).", "Together these used 4.1 vCPU-hours."]}}